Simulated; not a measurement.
{"formula": "La3Mg2Ag", "space_group": "P4/mmm", "property": "plasma frequency and Fermi velocity", "method": {"name": "r²SCAN", "program": "The DFT code and BoltzTraP2 26.3.1", "known_error": "In our tests on 28 metals, its plasma frequencies missed the measured ones by 13% in the median and were mostly too high, most of all in the magnets Fe and FeSn, at 1.7 and 2.6 times the measured."}, "notes": ["BoltzTraP2 interpolated the bands from 126 irreducible k-points. The sums over the Fermi surface are at 300 K, without spin–orbit coupling. The plasma frequency is Drude's, unscreened. All electrons are taken to have one mean free path λ, which isn't calculated. Correlations that make electrons heavier are left out.", "These are the figures of the magnetic order that is given, and can change much with that order."], "caution": "The crystal's structure or ground state is in some doubt; see the notes after the results.", "values": {"plasma_frequency_eV": 3.25, "rms_fermi_velocity_1e5_m_per_s": 3.98, "resistivity_times_mean_free_path_1e-16_ohm_m2": 21.9, "lowest_plasma_frequency_eV": 2.99, "highest_plasma_frequency_eV": 3.37, "resistivity_times_mean_free_path_along_best_axis_1e-16_ohm_m2": 19.7, "resistivity_times_mean_free_path_along_worst_axis_1e-16_ohm_m2": 28.0, "spin_polarisation_of_current_percent": -4}, "structure": {"cell": {"a": 3.93, "c": 11.709}, "sites": [["La", "1a", 0, 0, 0], ["La", "2g", 0, 0, 0.3444], ["Mg", "2h", 0.5, 0.5, 0.1682], ["Ag", "1d", 0.5, 0.5, 0.5]], "relaxed_in": "r²SCAN", "starting_structure": "a calculated one from the Alexandria database"}, "ground_state": {"method": "r²SCAN", "program": "dft", "energy_above_hull_meV_per_atom": 11, "magnetic_order": "ferromagnetic", "kind_of_order_is_decided_in_this_method": false}, "notes_on_the_results": {"notes": ["The plasma frequency is 3.37 eV in the ab plane and 2.99 along c, with a root mean square of 3.25.", "The resistivity times λ is 19.7 × 10⁻¹⁶ Ω m² in the ab plane and 28.0 along c, with a harmonic mean of 21.9.", "The mean plasma frequency is 2.24 eV for the majority spin and 2.35 eV for the minority spin, which add in squares. In these sums the two spins have 0.48 and 0.28 states per eV and atom, with root-mean-square velocities of 3.46 and 4.74 × 10⁵ m/s. With one relaxation time, the current's spin polarisation is 4%, in favour of the minority spin.", "The remaining notes are on the crystal's structure and ground state.", "The magnetic order is undecided, since the lowest states are too close to rank with confidence. DFT often gives a metal weak moments that the real one lacks, so this one's may not be real."]}, "run_times": {"this_property": ["r²SCAN single point with band energies, 3 runs (6 atoms, 486 k-points, spin-polarised): from 14 s (bands at 56 k-points) to 32 s (bands at 320 k-points) on 16 vCPUs (AMD EPYC), summing to 63 s.", "BoltzTraP2, band interpolation and Boltzmann transport, 2 runs (6 atoms, 12 bands): 7 s (56 irreducible k-points) and 8 s (126 irreducible k-points) on 4 vCPUs (AMD EPYC).", "Together these used 18 vCPU-minutes."]}}